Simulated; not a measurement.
{"film": "amorphous In–Ga–Zn oxide (In:Ga:Zn = 3:2:1)", "defect": "one added H", "method": "Plane-wave PAW DFT in VASP 6.6.1, with the potentials In_d, Ga_d_GW, Zn, O and H, at 450 eV, in a periodic amorphous cell of about 72 metal atoms, made self-consistent at the one k-point (¼, ¼, ¼). Each run begins with a rough one in PBEsol, which in a charged cell gives a BRMIX warning, as it starts from neutral atoms. Every run is a single point at a structure that r²SCAN relaxed in our DFT code, in a cell that a learned potential had quenched. A defect's structure is a minimum from a search about one site. It needn't be the lowest there, nor its charge the stable one. The cell has one defect for about 100 O, and a uniform background cancels any charge. Its O are matched to the perfect film's by the least movement, which also names any vacant site, and a distance from the defect is from the nearest of that site and its H. r²SCAN and LAK are meta-GGAs, and HSE06 is a screened hybrid. A quadrupole coupling, as NMR sees it, is C_Q = eQV_zz/h, where V_zz is the largest principal value in size of the electric field gradient at the nucleus, with the atoms at rest and no spin. η is that tensor's asymmetry, from 0 to 1, and near 1 the sign of C_Q means little. Q is 2.85783 for ²H, −25.58 for ¹⁷O, 772 for ¹¹⁵In, 107 for ⁷¹Ga and 122 for ⁶⁷Zn, in mb (Pyykkö, Mol. Phys. 116, 1328, 2018), the last good to 8%. The cores are frozen, so their polarisation is left out. The atoms described are any H, any hydroxyl's O, the nearest metal to any H on metal and, where electrons are trapped, the nearby metal or pair of metals whose spheres gain most s electrons in r²SCAN. Beside an H, those must also match the metals that hold the electrons in our DFT code. If that leaves no O or no metal, the most changed one is added, which is that within 4 Å whose 1s level the defect moves most, up or down. In, Ga and Zn count as bonded to O within 2.65, 2.35 and 2.5 Å, and to H within 2.45, 2.2 and 2.25, and H to O within 1.3.", "film's_making": "The film is modelled by 8 cubic, periodic and stoichiometric cells of 174 atoms, with no surface and no hydrogen of their own. A learned potential cooled each from a melt, at 10 K/ps from 1,900 to 700 K, at no pressure. r²SCAN relaxed the cells to zero pressure, though a cube keeps a shear stress of about 1 GPa, and aged them: it put a vacancy (neutral, and +2) or a proton at each O, or a hydride beside each metal atom, relaxed, undid that and relaxed again, and kept any form that was over 0.04 eV lower with no O–O or metal–metal bond. A wider search can still find lower ones. A sputtered or ALD film isn't made so, and its structure may differ.", "known_errors": "Against PySCF's r²SCAN with all electrons in 11 small molecules, the gradients at In, Ga and Zn were on average 10 to 12% too small with the usual potentials, and 2 to 4% with semicore ones, which free the next s and p shells. With either they were about 4% too small at O, and 3% too large at H. In four cells of amorphous InGaZnO₄, semicore potentials raised In's by 10%, Ga's by 9% and Zn's by 4%. No value here is corrected for that. In five defects' cells with the usual potentials, a cutoff of 600 eV or four k-points moved an element's in r²SCAN by under 1% on average. No larger cell was tried, and no second code has repeated a film.", "lab_check": "Against seven measured couplings of Zn, Ga and O in crystalline oxides and hydroxides, r²SCAN's median miss was 20%, which misses our bar of 15%, LAK's 20% and HSE06's 18%. r²SCAN's were 20 to 26% too small at three Ga, 43% at the one Zn, and up to 17% too large at three O. With semicore potentials, which we tried afterwards, its median miss was 18%. We found none at In or H, or in a film.", "series": "Quadrupole couplings: added H atoms in amorphous In–Ga–Zn oxide (In:Ga:Zn = 3:2:1)", "cell": {"name": "cell 8, site 85", "atoms_with_no_defect": "In36 Ga24 Zn12 O102", "side_Å": 13.08, "film's_density_g/cm³": 6.15}, "charge": "+1", "hydrogen_is": "a hydroxyl", "atoms_within_4_Å_of_the_defect_or_described_below,_by_their_numbers_in_this_cell,_xyz_in_Å": "H 174: 0.00 0.00 0.00; O 153: 0.18 -0.94 0.19; O 157: -1.68 0.87 0.97; O 163: 0.97 0.90 -1.69; In 3: -2.17 -1.18 0.35; In 25: 1.24 -1.43 -1.63; In 28: 2.08 -0.67 1.45; O 147: 0.91 0.74 2.64; O 164: -0.48 -1.05 -2.89; In 34: -0.99 0.03 2.97; O 127: 2.91 -1.27 -0.32; Ga 37: 0.03 0.77 -3.24; O 85: -1.53 -1.88 2.29; Ga 47: 2.04 2.31 -1.27; O 72: -3.10 -0.17 -1.27; Zn 67: 0.75 2.64 2.06; In 10: -3.05 1.73 -0.32; O 169: 1.45 3.23 0.28; O 139: -2.16 -3.03 -0.55; O 100: 1.47 -2.28 2.66", "nuclei": [{"nucleus": "²H of atom 174", "is": "a hydroxyl's H", "neighbours_(and_how_many_O_each_metal_has)": "nearest O at 0.979 and 2.13 Å; its O has In at 2.16 Å (6 O), In at 2.30 Å (5 O), In at 2.37 Å (6 O)", "C_Q_MHz": {"r²SCAN": 0.257, "LAK": 0.255, "HSE06": 0.259}, "η": {"r²SCAN": 0.06, "LAK": 0.06, "HSE06": 0.06}}, {"nucleus": "¹⁷O of atom 153", "is": "a hydroxyl's O", "neighbours_(and_how_many_O_each_metal_has)": "In at 2.16 Å (6 O), In at 2.30 Å (5 O), In at 2.37 Å (6 O); H at 0.979 Å", "from_the_defect_Å": 0.98, "in_the_perfect_film": "In at 2.10 Å (6 O), In at 2.18 Å (6 O), In at 2.19 Å (5 O), In at 2.64 Å (6 O)", "moved_from_there_Å": 0.58, "in_the_perfect_film_in_r²SCAN": {"C_Q_MHz": 3.08, "η": 0.3}, "C_Q_MHz": {"r²SCAN": -5.11, "LAK": -5.49, "HSE06": -5.05}, "η": {"r²SCAN": 0.28, "LAK": 0.28, "HSE06": 0.27}}, {"nucleus": "¹¹⁵In of atom 25", "is": "the most changed metal within 4 Å", "neighbours": "O at 2.13, 2.13, 2.14, 2.16, 2.17 and 2.35 Å; nearest metal Ga at 2.98 Å", "from_the_defect_Å": 2.5, "in_the_perfect_film": "O at 2.10, 2.15, 2.16, 2.19, 2.20 and 2.34 Å; nearest metal Ga at 3.00 Å", "moved_from_there_Å": 0.11, "in_the_perfect_film_in_r²SCAN": {"C_Q_MHz": 180, "η": 0.84}, "C_Q_MHz": {"r²SCAN": 184, "LAK": 180, "HSE06": 192}, "η": {"r²SCAN": 0.26, "LAK": 0.24, "HSE06": 0.25}}], "other_atoms_within_4_Å": {"columns": "the atom (and its neighbours), its distance from the defect in Å, C_Q in MHz in the perfect film in r²SCAN, the same here in r²SCAN, LAK and HSE06, and η here in r²SCAN", "rows": ["O 157 (In3) 2.13 -5.15 -5.05 -4.74 -5.29 0.81", "O 163 (InGa2) 2.15 5.28 4.69 4.33 4.90 0.92", "In 3 (6 O) 2.50 273 274 273 288 0.27", "In 28 (5 O) 2.62 282 244 241 260 0.81", "O 147 (In3Zn) 2.88 -1.11 -1.32 -1.19 -1.45 0.68", "O 164 (In2GaZn) 3.12 1.70 2.04 1.87 2.16 0.66", "In 34 (5 O) 3.13 -140 -129 -128 -134 0.89", "O 127 (In3) 3.20 -4.42 4.31 3.87 4.58 0.93", "Ga 37 (4 O) 3.33 21.5 22.8 22.9 23.7 0.65", "O 85 (In4) 3.33 -1.95 -1.79 -1.65 -1.91 0.53", "Ga 47 (4 O) 3.34 21.3 21.4 21.3 22.1 0.17", "O 72 (In4) 3.36 2.52 2.17 1.98 2.31 0.42", "Zn 67 (4 O) 3.43 19.4 18.7 19.2 19.0 0.18", "In 10 (5 O) 3.52 -292 -289 -285 -309 0.82", "O 169 (In2GaZn) 3.56 -2.00 -2.03 -1.91 2.14 0.96", "O 139 (In2Ga) 3.76 4.58 4.43 4.06 4.71 0.31", "O 100 (In2Ga, was In3Ga) 3.80 -1.97 2.86 2.54 3.11 0.41"]}, "run_times": ["r²SCAN ground state, with core levels and field gradients, in VASP, 2 runs (174 to 175 atoms): 684 to 703 s each on 16 vCPUs (Intel Xeon).", "LAK ground state, with core levels and field gradients, in VASP (175 atoms): 796 s on 16 vCPUs (AMD EPYC).", "HSE06 ground state, with core levels and field gradients, in VASP (175 atoms): 3,036 s on 16 vCPUs (Intel Xeon)."]}